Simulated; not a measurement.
{"formula": "Zr2V4Zn3N3", "space_group": "C2/c", "property": "Bader charges", "method": {"name": "r²SCAN, with Bader's analysis of the density", "program": "our DFT code", "known_error": "In our tests on over 100 crystals, our DFT code's and VASP's mean charges of an element differed by 0.01 e in the median, and by about 0.3 e at most, in perchlorates, where our DFT code's match a calculation with all the electrons."}, "notes": ["A Bader charge is not an oxidation state: in a salt it's usually smaller, and in an alloy it also counts how the atoms share the space.", "Our own script averages the atoms' charges, and gives any maximum of the density on a bond between two like atoms of a non-metal or metalloid to those atoms.", "Electrons between the atoms, as in an electride, count as an atom's unless the density has a maximum there."], "structure": {"cell": {"a": 8.942, "b": 5.162, "c": 13.326, "beta": 102.85}, "sites": [["Zr", "8f", 0.0421, 0.0803, 0.8836], ["V", "8f", 0.1077, 0.4104, 0.0743], ["V", "8f", 0.2287, 0.4203, 0.4259], ["Zn", "4e", 0, 0.4295, 0.25], ["Zn", "8f", 0.2444, 0.1604, 0.2509], ["N", "4c", 0.25, 0.25, 0], ["N", "8f", 0.0827, 0.2477, 0.5002]], "relaxed_in": "r²SCAN", "starting_structure": "a calculated one from the Open Quantum Materials Database"}, "values": {"mean_charges_e": {"Zr": 1.56, "V": 1.1, "Zn": -0.73, "N": -1.78}, "mean_basin_volumes_Å3": {"Zr": 14.2, "V": 10.1, "Zn": 16.8, "N": 10.2}}, "ground_state": {"method": "r²SCAN", "program": "our DFT code", "energy_above_hull_meV_per_atom": 14, "magnetic_order": "none"}, "run_times": {"this_property": ["Our DFT code, r²SCAN single point with Bader charges (24 atoms, 300 k-points): 33 s on 16 vCPUs (AMD EPYC)."]}}